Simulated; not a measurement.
{"formula": "Ca3SiH2", "space_group": "Cmcm", "property": "refractive index and optical absorption", "method": {"name": "r²SCAN by independent particles, moved to HSE06's gap, without excitons, local fields, phonons or spin–orbit coupling", "program": "dft", "known_error": "In our tests on 54 crystals with direct gaps over 1.2 eV, it missed the refractive index measured below the gap by 3% on average, while Abbe numbers were about a quarter too high, and absorption near the edge was often only half the measured."}, "values": {"refractive_index_at_long_wavelengths": 3.22, "electronic_permittivity": 10.3, "refractive_index_at_589_nm": 4.64, "refractive_index_at_589_nm_by_polarisation": {"along a": 4.57, "along b": 5.31, "along c": 4.12}, "birefringence_at_long_wavelengths": 0.198, "birefringence_at_589_nm": 1.193, "abbe_number": null, "onset_of_direct_absorption_at_1_per_μm_eV": 1.28, "onset_above_band_gap_eV": 0.46, "onset_of_direct_absorption_at_10_per_μm_eV": 1.71, "direct_absorption_at_589_nm_per_μm": 52, "efficiency_of_an_ideal_solar_cell_0.5_μm_thick_by_direct_absorption_percent": 17.5}, "structure": {"cell": {"a": 8.691, "b": 11.344, "c": 4.932}, "sites": [["Ca", "4c", 0, 0.1115, 0.25], ["Ca", "8g", 0.1995, 0.3819, 0.25], ["Si", "4c", 0, 0.7029, 0.25], ["H", "8e", 0.1564, 0, 0]], "relaxed_in": "r²SCAN", "starting_structure": "a calculated one, made by putting other elements into a structure from the Materials Project or the Crystallography Open Database and relaxing it with the learned potential PET-OMat"}, "ground_state": {"method": "r²SCAN", "program": "dft", "energy_above_hull_meV_per_atom": 25, "magnetic_order": "none"}, "notes_on_the_results": {"notes": ["Every transition is moved up by 0.22 eV, which makes the least direct gap 0.81 eV, as in HSE06. That is also its band gap.", "The transition across r²SCAN's least direct gap, at Γ, is forbidden or nearly so: its Kane energy 2|p|²/m is under 0.01 eV. The first transition at that point whose mean Kane energy is 1 eV or more lies 0.45 eV higher.", "Direct absorption that is under 1 per μm, but can still matter in a thick piece, begins at the least direct gap of 0.81 eV.", "Some polarisation reaches 1 per μm at 1.25 eV, and at 1.54 eV all of them do, a spread of 0.28 eV. By axis, it is first reached at 1.49 eV along a, 1.54 eV along b and 1.25 eV along c.", "Up to 8 eV, the mean ε₂, smoothed by 0.1 eV, has peaks of 22 at 2.2 eV and 13 at 2.9 eV.", "Light of 589 nm lies above the direct gap, so the index there is the real part of a complex one, which we haven't tested and which can change fast with the wavelength. The mean index doesn't rise from 656 nm to 486, where it is 4.69 and 2.65, so it has no Abbe number.", "Sunlight (AM1.5G) offers 53.6 mA/cm² above the band gap of 0.81 eV, of which a film 500 nm thick on a mirror, with no reflection at its front, absorbs 36.6. With only the radiative loss of a perfect absorber with that gap, a film's efficiency would be 17.5%.", "The onsets share the error of HSE06's gap. In our tests on 27 semiconductors to which it gave under 1 eV, HSE06 missed the measured gap by 0.2 eV on average.", "The remaining notes are on the crystal's structure and ground state.", "At its size, the gap in r²SCAN is typically 20 to 40% too narrow, by our tests, and can be under half the real one."]}, "run_times": {"this_property": ["HSE06 single point with band energies (12 atoms, 54 k-points, bands at 4 k-points): 22 s on 16 vCPUs (AMD EPYC).", "r²SCAN single point with independent-particle optics (12 atoms, 147 k-points, 113 bands, k·p interpolation between the k-points): 67 s on 4 vCPUs (Intel Xeon).", "r²SCAN single point with independent-particle optics (12 atoms, 147 k-points, 1 k-point for the optics, 48 empty bands): 19 s on 4 vCPUs (Intel Xeon).", "Together these used 12 vCPU-minutes."]}}